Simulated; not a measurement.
{"formula": "FrCr3S5", "space_group": "C2/m", "property": "electric field gradients and quadrupole couplings", "method": {"name": "r²SCAN", "program": "dft", "known_error": "In our tests on 74 crystals, none a known magnet or with a U, 83 quadrupole couplings lay typically 10% from the measured ones, but small ones can be far off, and in four salts with nearly degenerate d orbitals Fe's Mössbauer splittings were mostly 1.6 to 3 times too large."}, "notes": ["The gradients are for atoms at rest. Vzz is the tensor's principal value of largest size. A coupling is the size of eQVzz/h, for the isotope's tabulated quadrupole moment Q (Stone, IAEA, INDC(NDS)-0833, 2021). A site's number counts its element's sites in the structure's order.", "We haven't compared a gradient at Fr with measurement, so the known error doesn't cover it.", "The gradients are those of the magnetic state, whose order, uneven filling of the orbitals or slight distortion can give a site a gradient or an asymmetry that the structure's symmetry forbids. Where it makes a site's atoms differ, the largest is given. An NQR line leaves out the hyperfine field of that order, which would split it.", "The values leave out spin–orbit coupling.", "The remaining notes are on the crystal's structure and ground state.", "Nearly all the compounds of Fr from which the hull is built are copies of like elements' compounds, so a missing competing phase is likelier than usual.", "r²SCAN can choose the wrong magnetic order, or give one to a crystal that really has none."], "caution": "Some of these results are doubtful; see the notes after them.", "structure": {"cell": {"a": 20.104, "b": 3.578, "c": 12.267, "beta": 122.93}, "sites": [["Fr", "4i", 0.2463, 0, 0.3423], ["Cr", "2a", 0, 0, 0], ["Cr", "2c", 0, 0, 0.5], ["Cr", "4i", 0.336, 0, 0.109], ["Cr", "4i", 0.4919, 0, 0.7385], ["S", "4i", 0.0795, 0, 0.9009], ["S", "4i", 0.0813, 0, 0.4071], ["S", "4i", 0.2396, 0, 0.884], ["S", "4i", 0.426, 0, 0.8502], ["S", "4i", 0.4257, 0, 0.349]], "relaxed_in": "r²SCAN", "starting_structure": "a guess, made by putting other elements into another crystal's structure, with its cell estimated from like compounds, by learned potentials and a fit to DFT's volumes"}, "values": {"sites": {"Fr": {"Vzz_1e21_V_per_m2": -27.7, "asymmetry": 0.29}, "Cr1": {"Vzz_1e21_V_per_m2": 5.0, "asymmetry": 0.28, "isotope": "53Cr", "quadrupole_coupling_size_MHz": 18.1, "highest_NQR_line_MHz": 9.19}, "Cr2": {"Vzz_1e21_V_per_m2": -1.14, "asymmetry": 0.85, "isotope": "53Cr", "quadrupole_coupling_size_MHz": 4.12, "highest_NQR_line_MHz": 2.29}, "Cr3": {"Vzz_1e21_V_per_m2": -1.29, "asymmetry": 0.26, "isotope": "53Cr", "quadrupole_coupling_size_MHz": 4.66, "highest_NQR_line_MHz": 2.36}, "Cr4": {"Vzz_1e21_V_per_m2": -3.26, "asymmetry": 0.03, "isotope": "53Cr", "quadrupole_coupling_size_MHz": 11.8, "highest_NQR_line_MHz": 5.91}, "S1": {"Vzz_1e21_V_per_m2": -3.76, "asymmetry": 0.25, "Vzz_axis": "at 71° to its shortest bond (to Cr)", "isotope": "33S", "quadrupole_coupling_size_MHz": 6.3, "highest_NQR_line_MHz": 3.18}, "S2": {"Vzz_1e21_V_per_m2": -2.93, "asymmetry": 0.72, "Vzz_axis": "at 60° to its shortest bond (to Cr)", "isotope": "33S", "quadrupole_coupling_size_MHz": 4.91, "highest_NQR_line_MHz": 2.66}, "S3": {"Vzz_1e21_V_per_m2": -3.31, "asymmetry": 0.38, "Vzz_axis": "at 57° to its shortest bond (to Cr)", "isotope": "33S", "quadrupole_coupling_size_MHz": 5.56, "highest_NQR_line_MHz": 2.85}, "S4": {"Vzz_1e21_V_per_m2": -3.01, "asymmetry": 0.3, "Vzz_axis": "at 63° to its shortest bond (to Cr)", "isotope": "33S", "quadrupole_coupling_size_MHz": 5.05, "highest_NQR_line_MHz": 2.56}, "S5": {"Vzz_1e21_V_per_m2": 3.63, "asymmetry": 0.65, "Vzz_axis": "towards a neighbouring Cr", "isotope": "33S", "quadrupole_coupling_size_MHz": 6.1, "highest_NQR_line_MHz": 3.25}}}, "ground_state": {"method": "r²SCAN", "program": "dft", "energy_above_hull_meV_per_atom": 0, "magnetic_order": "ferrimagnetic"}, "notes_on_the_results": {"notes": ["By Löwdin's projections, S1's p orbital along the axis of Vzz holds 1.64 electrons, and the two across it 1.57 each on average; S3's p orbital along the axis of Vzz holds 1.65 electrons, and the two across it 1.54 each on average; S5's p orbital along the axis of Vzz holds 1.54 electrons, and the two across it 1.62 each on average. These counts move charge from anions to cations, so they compare only between sites with like neighbours, and to about 0.03 electron. In our tests an imbalance of under 0.2 electron followed the gradient poorly.", "Where the asymmetry is near 1, Vzz's sign and axis say little.", "The remaining notes are on the crystal's structure and ground state.", "Without a U, the gap in r²SCAN of a compound with moments on an open d shell can be several times too narrow."]}, "run_times": {"this_property": ["r²SCAN single point with electric field gradients (18 atoms, 135 k-points, spin-polarised): 42 s on 16 vCPUs (Intel Xeon).", "r²SCAN single point (18 atoms, 135 k-points, spin-polarised): 54 s on 16 vCPUs (Intel Xeon).", "Together these used 26 vCPU-minutes."]}}